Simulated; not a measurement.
{"material": "amorphous SiO₂/largely crystalline HfO₂ with an oxide layer of 75% Ta and 25% Zr", "family": "dipole layers between amorphous silica and largely crystalline hafnia", "design": {"dopant": "Zr", "codopant": "Ta", "share": 75}, "added_cations_1e14_per_cm2": {"Ta": 5.44, "Zr": 1.81}, "method": "Learned potentials made this structure. NEP89 quenched the two films, and PET-MAD relaxed them, and then, with every mass set to 25 u, melted the middle of the stack at 5000 K, held it at 3200 K for 4.5 ps, cooled it to 1400 K in 9 ps and then to 100 K, and relaxed it. r²SCAN at 500 eV (PAW, Γ point, dipole correction) then relaxed it for up to 12 steps, towards 0.12 eV/Å. Atoms tagged 0 stayed where the potentials put them, and those tagged 2 moved as one body. The undoped stacks' and crystalline oxides' values were calculated beforehand in the DFT code, with the same PAW files. A threshold shift is the vacuum step of a blank, which is the same stack with a layer of HfO₂, less this stack's.", "check_against_measurements": "This method missed its check: for six elements, differences between mean shifts were 0.32 V off, where 0.25 was allowed and predicting no change gives 0.44. That supports a large change's direction, and not its size. The other quantities are unchecked. No measured shift was compared for Zr.", "limits": "There is no silicon channel, gate metal or fixed charge, and the layer was put at the interface by hand. The potentials have no explicit long-range electrostatics. PET-MAD's energies favour large dipoles more than r²SCAN's do, so it probably exaggerates differences between layers. The slab's free faces can set its gap. The melt's height is fixed by an assumed volume for each oxide, which the added thickness mostly repeats.", "note": "This is one small glass. Its step scatters from glass to glass by 0.6 to 1.2 V, depending on the layer, so only the mean of many is a prediction. A state's shares are as the DFT code divides it among the atoms, and another division would give other shares.", "zero_of_the_shifts": "The blank only adds HfO₂ to HfO₂, which should shift nothing, yet its vacuum step lies 0.26 ± 0.05 V from that of the stack with no layer, for an unknown cause. So the zero of these shifts is unsure by about that much, and those from the blank were mostly more negative than the measured ones. This layer's mean shift is negative from the blank and positive from the stack with no layer, so the calculation doesn't show which way it moves a threshold.", "threshold_shift_of_all_cells_V": {"mean": -0.092, "standard_error": 0.071, "cells": 126, "mean_from_the_stack_with_no_layer": 0.18}, "r2SCAN": {"vacuum_step_hafnia_less_silica_eV": -1.898, "slab_gap_eV": 3.984, "highest_filled_state_shares": {"Si": 0.01, "O": 0.96, "Hf": 0.02, "Ta": 0.01, "Zr": 0.0}, "lowest_empty_state_shares": {"Si": 0.01, "O": 0.35, "Hf": 0.12, "Ta": 0.49, "Zr": 0.04}, "threshold_shift_V": -0.406, "largest_force_left_eV_per_angstrom": 0.773, "dopants": {"Ta": {"effective_coordination_number": 5.01, "oxygen_bond_angstrom": 1.942, "share_of_its_oxygens_on_Si": 0.33, "share_of_its_oxygens_on_Hf": 0.57}, "Zr": {"effective_coordination_number": 5.39, "oxygen_bond_angstrom": 2.073, "share_of_its_oxygens_on_Si": 0.4, "share_of_its_oxygens_on_Hf": 0.6}}, "Si_O_Si_bridges": 40, "oxygens_on_one_Si": 16, "O_O_bonds": 0}, "structure_from_the_learned_potentials": {"cell_angstrom": [10.5, 10.5, 30.0], "elements": "Si O Si Si Si O O Si O O Si O O O O O Si O Si O O O O Si O Si Si O O O O Si O O O Si Si Si O O O Si Si Si Si O Si O O O O O O Si O O Si O O O O O O O O O Si O O Si O O Hf Hf O O O O Hf O Hf O O O O O O O Hf O O O O Hf Hf O O O Hf Hf O O Hf Hf O O O Hf O O O O O O O Hf Hf O Hf O O O O O O O O Hf O Hf O Hf Hf O O Hf O Hf O Hf O Hf Hf O Ta O O O O Ta Ta O O O O O O O Ta Ta O O O Zr O Ta O O O O Zr", "tags": "000101000001100001110101011000110100001110110110101011000011010011101011212221211122111211212222122122212211221122212211112211121211211221221111111111111111111111111111111", "positions_angstrom": [[4.517, 4.554, 6.42], [3.075, 4.313, 7.114], [4.161, 9.939, 6.437], [2.178, 8.449, 12.499], [8.043, 7.101, 6.503], [4.089, 0.757, 10.507], [4.951, 3.144, 5.764], [3.866, 0.668, 8.918], [1.1, 3.578, 8.78], [8.564, 9.489, 8.869], [5.426, 1.963, 6.781], [9.72, 0.583, 10.856], [8.769, 3.014, 15.621], [9.339, 2.092, 8.508], [1.422, 2.11, 6.673], [8.844, 5.83, 5.906], [1.598, 0.598, 7.254], [2.874, 9.875, 12.199], [2.973, 0.925, 11.789], [7.093, 0.597, 10.821], [9.036, 8.365, 6.565], [3.442, 4.8, 11.056], [6.899, 2.22, 7.346], [7.017, 4.592, 13.206], [2.257, 0.732, 8.732], [2.353, 5.545, 12.032], [8.43, 10.164, 10.442], [7.51, 6.721, 8.001], [4.508, 1.939, 8.135], [8.569, 0.456, 6.612], [7.116, 8.672, 14.902], [9.671, 8.512, 12.612], [5.689, 4.797, 7.527], [1.506, 1.605, 11.644], [2.621, 10.382, 6.218], [6.006, 6.187, 8.299], [9.541, 4.578, 6.622], [8.461, 1.982, 7.127], [0.701, 5.415, 11.848], [5.624, 5.842, 9.822], [8.561, 8.905, 11.472], [9.264, 9.726, 7.402], [5.08, 4.76, 10.928], [9.952, 5.466, 12.949], [1.624, 3.633, 7.227], [0.661, 8.586, 11.975], [9.24, 1.776, 14.68], [5.227, 0.574, 5.966], [2.762, 7.111, 11.792], [0.638, 4.596, 6.363], [9.835, 2.03, 13.178], [5.017, 7.252, 7.579], [9.718, 9.428, 13.917], [4.777, 1.89, 17.443], [9.304, 4.631, 8.256], [4.519, 5.859, 5.429], [5.155, 7.275, 5.952], [0.322, 10.137, 7.446], [10.288, 0.971, 15.689], [5.532, 3.194, 10.732], [6.736, 7.377, 5.568], [0.053, 4.901, 14.346], [4.384, 8.617, 5.531], [4.37, 9.854, 8.077], [8.552, 4.686, 12.634], [9.973, 3.165, 10.741], [10.377, 1.837, 11.632], [8.979, 3.137, 6.105], [0.195, 5.428, 20.799], [10.008, 3.449, 9.141], [5.867, 5.239, 12.262], [6.726, 2.931, 13.093], [3.764, 2.875, 23.05], [0.574, 3.94, 19.347], [9.008, 1.464, 22.565], [3.766, 1.502, 24.525], [2.017, 3.992, 22.748], [1.403, 6.76, 15.942], [0.266, 2.878, 23.046], [4.85, 5.534, 19.259], [1.845, 6.677, 20.498], [6.995, 5.317, 20.443], [5.513, 1.464, 22.564], [3.762, 6.762, 24.496], [8.73, 5.458, 16.524], [1.731, 10.172, 18.854], [5.629, 9.061, 19.593], [2.019, 9.249, 22.736], [5.487, 0.434, 20.547], [5.669, 1.533, 16.137], [7.265, 4.323, 24.569], [0.289, 2.652, 20.928], [3.761, 4.32, 24.571], [0.268, 8.132, 23.017], [5.513, 5.47, 24.134], [9.013, 3.99, 22.754], [0.03, 0.139, 20.58], [3.771, 9.558, 24.555], [9.018, 0.208, 24.142], [10.384, 6.505, 17.271], [5.513, 3.99, 22.759], [0.267, 4.323, 24.563], [7.268, 8.129, 23.021], [1.932, 1.091, 20.4], [0.264, 6.762, 24.488], [5.51, 6.717, 22.542], [3.672, 7.572, 20.889], [8.907, 1.521, 20.422], [5.522, 9.247, 22.74], [2.017, 6.722, 22.538], [7.213, 10.016, 16.949], [4.373, 3.41, 17.938], [7.262, 1.504, 24.526], [0.269, 9.56, 24.555], [0.267, 1.504, 24.516], [8.766, 6.246, 20.475], [3.769, 8.13, 23.018], [7.262, 6.763, 24.497], [1.573, 1.146, 16.94], [9.153, 7.651, 18.969], [1.027, 4.69, 17.287], [3.605, 0.113, 20.76], [9.009, 6.719, 22.539], [7.271, 9.559, 24.56], [0.35, 8.068, 20.947], [4.11, 2.851, 20.857], [9.394, 2.512, 18.631], [2.016, 5.47, 24.127], [9.41, 5.023, 18.766], [7.262, 2.876, 23.052], [9.558, 9.917, 17.997], [5.636, 3.669, 19.772], [9.014, 5.47, 24.129], [2.319, 5.002, 19.496], [7.196, 2.599, 20.865], [5.52, 0.208, 24.144], [2.021, 1.466, 22.563], [7.472, 8.993, 18.615], [9.017, 9.247, 22.737], [2.02, 0.208, 24.141], [3.474, 1.005, 17.187], [5.565, 7.071, 20.325], [3.447, 5.31, 17.79], [9.415, 6.989, 13.099], [2.786, 8.275, 15.911], [4.472, 9.334, 15.56], [3.988, 1.861, 12.616], [2.484, 8.175, 14.057], [7.669, 0.028, 20.094], [6.034, 10.341, 15.184], [5.85, 1.698, 11.96], [7.411, 7.821, 20.896], [6.715, 7.291, 17.728], [6.838, 5.372, 14.616], [1.181, 7.479, 18.66], [1.616, 2.235, 18.724], [2.564, 4.926, 13.514], [3.493, 4.901, 15.889], [0.215, 9.159, 19.279], [8.53, 3.748, 17.362], [9.221, 7.78, 16.21], [6.874, 3.712, 18.001], [1.623, 9.626, 16.358], [9.056, 9.736, 15.764], [5.547, 1.504, 18.873], [1.771, 4.554, 15.223], [5.835, 0.305, 13.372], [3.647, 7.252, 17.296], [1.74, 2.718, 15.619], [7.979, 0.748, 14.744], [7.335, 6.888, 15.863]]}, "structure_after_r2SCAN": {"cell_angstrom": [10.5, 10.5, 30.0], "elements": "Si O Si Si Si O O Si O O Si O O O O O Si O Si O O O O Si O Si Si O O O O Si O O O Si Si Si O O O Si Si Si Si O Si O O O O O O Si O O Si O O O O O O O O O Si O O Si O O Hf Hf O O O O Hf O Hf O O O O O O O Hf O O O O Hf Hf O O O Hf Hf O O Hf Hf O O O Hf O O O O O O O Hf Hf O Hf O O O O O O O O Hf O Hf O Hf Hf O O Hf O Hf O Hf O Hf Hf O Ta O O O O Ta Ta O O O O O O O Ta Ta O O O Zr O Ta O O O O Zr", "tags": "000101000001100001110101011000110100001110110110101011000011010011101011212221211122111211212222122122212211221122212211112211121211211221221111111111111111111111111111111", "positions_angstrom": [[4.517, 4.554, 6.42], [3.075, 4.313, 7.114], [4.161, 9.939, 6.437], [2.287, 8.385, 12.262], [8.043, 7.101, 6.503], [4.198, 0.726, 10.479], [4.951, 3.144, 5.764], [3.866, 0.668, 8.918], [1.1, 3.578, 8.78], [8.564, 9.489, 8.869], [5.426, 1.963, 6.781], [9.908, 0.537, 10.711], [8.888, 2.949, 15.278], [9.339, 2.092, 8.508], [1.422, 2.11, 6.673], [8.844, 5.83, 5.906], [1.598, 0.598, 7.254], [2.956, 9.849, 12.154], [3.117, 0.901, 11.763], [7.253, 0.669, 10.738], [9.036, 8.365, 6.565], [3.51, 4.721, 10.882], [6.899, 2.22, 7.346], [7.103, 4.579, 13.12], [2.257, 0.732, 8.732], [2.427, 5.526, 11.804], [8.542, 10.186, 10.401], [7.51, 6.721, 8.001], [4.508, 1.939, 8.135], [8.569, 0.456, 6.612], [7.376, 8.502, 14.637], [9.863, 8.486, 12.474], [5.689, 4.797, 7.527], [1.686, 1.616, 11.509], [2.621, 10.382, 6.218], [6.006, 6.187, 8.299], [9.541, 4.578, 6.622], [8.461, 1.982, 7.127], [0.779, 5.413, 11.6], [5.687, 5.865, 9.83], [8.655, 8.978, 11.492], [9.264, 9.726, 7.402], [5.146, 4.732, 10.87], [10.044, 5.438, 12.726], [1.624, 3.633, 7.227], [0.788, 8.507, 11.676], [9.466, 1.671, 14.488], [5.227, 0.574, 5.966], [2.894, 7.078, 11.522], [0.638, 4.596, 6.363], [10.064, 1.943, 13.026], [5.017, 7.252, 7.579], [10.179, 9.338, 13.805], [5.271, 1.816, 17.124], [9.304, 4.631, 8.256], [4.519, 5.859, 5.429], [5.155, 7.275, 5.952], [0.322, 10.137, 7.446], [10.508, 0.96, 15.569], [5.645, 3.189, 10.649], [6.736, 7.377, 5.568], [0.166, 4.824, 14.078], [4.384, 8.617, 5.531], [4.37, 9.854, 8.077], [8.591, 4.727, 12.453], [10.029, 3.142, 10.728], [10.557, 1.787, 11.49], [8.979, 3.137, 6.105], [0.782, 5.403, 20.429], [10.008, 3.449, 9.141], [5.878, 5.189, 12.245], [6.854, 2.916, 13.028], [4.292, 2.837, 22.688], [0.993, 3.881, 18.963], [9.536, 1.426, 22.202], [4.295, 1.465, 24.162], [2.545, 3.955, 22.386], [1.776, 6.529, 15.851], [0.794, 2.84, 22.683], [5.22, 5.359, 19.1], [2.375, 6.662, 20.062], [7.464, 5.256, 20.172], [6.041, 1.426, 22.202], [4.29, 6.724, 24.133], [8.927, 5.455, 16.315], [2.26, 10.262, 18.487], [6.115, 9.031, 19.32], [2.548, 9.211, 22.374], [5.956, 0.313, 20.255], [6.194, 1.36, 15.888], [7.793, 4.285, 24.206], [0.817, 2.646, 20.58], [4.29, 4.282, 24.208], [0.796, 8.095, 22.654], [6.041, 5.433, 23.772], [9.541, 3.952, 22.391], [0.612, 0.145, 20.271], [4.299, 9.521, 24.192], [9.546, 0.17, 23.78], [10.658, 6.432, 17.068], [6.041, 3.953, 22.396], [0.795, 4.285, 24.201], [7.796, 8.091, 22.658], [2.562, 1.172, 20.054], [0.792, 6.725, 24.126], [6.038, 6.68, 22.18], [4.196, 7.493, 20.49], [9.451, 1.446, 20.087], [6.05, 9.209, 22.377], [2.545, 6.684, 22.176], [7.59, 9.77, 16.729], [5.042, 3.38, 17.556], [7.79, 1.467, 24.163], [0.797, 9.522, 24.192], [0.795, 1.466, 24.153], [9.252, 6.158, 20.181], [4.297, 8.092, 22.656], [7.79, 6.725, 24.134], [1.975, 1.111, 16.609], [9.714, 7.581, 18.711], [0.71, 4.343, 16.771], [4.078, -0.003, 20.476], [9.537, 6.681, 22.177], [7.8, 9.522, 24.197], [0.976, 8.075, 20.586], [4.451, 2.731, 20.49], [9.913, 2.434, 18.326], [2.544, 5.433, 23.765], [9.78, 4.983, 18.556], [7.79, 2.838, 22.689], [9.986, 9.891, 17.778], [6.158, 3.582, 19.497], [9.543, 5.432, 23.767], [2.604, 5.133, 18.656], [7.743, 2.558, 20.542], [6.048, 0.17, 23.781], [2.549, 1.428, 22.2], [8.018, 8.931, 18.473], [9.545, 9.21, 22.375], [2.548, 0.171, 23.778], [3.886, 1.101, 16.76], [6.094, 6.984, 19.888], [4.121, 5.234, 17.351], [9.571, 6.968, 12.934], [3.123, 8.16, 15.592], [4.7, 9.272, 15.232], [4.147, 1.806, 12.604], [2.562, 7.99, 13.819], [8.159, -0.025, 19.852], [6.365, 10.173, 14.913], [5.995, 1.706, 11.865], [7.935, 7.776, 20.529], [7.074, 7.142, 17.807], [6.966, 5.346, 14.549], [1.719, 7.574, 18.264], [2.136, 2.287, 18.334], [2.659, 4.945, 13.292], [3.629, 4.532, 15.633], [0.796, 9.188, 18.95], [9.057, 3.682, 17.019], [9.487, 7.697, 16.057], [7.476, 3.58, 17.882], [1.996, 9.56, 16.069], [9.415, 9.653, 15.602], [5.942, 1.39, 18.588], [1.88, 4.416, 14.961], [6.063, 0.213, 13.167], [4.313, 7.087, 16.7], [1.932, 2.556, 15.155], [8.295, 0.542, 14.486], [7.517, 6.841, 15.79]]}, "run_times": ["melt and quench of 2 cells with the learned potential PET-MAD, 64 runs (171 atoms): 2,105 to 7,622 s each on 4 vCPUs (AMD EPYC, Intel Xeon).", "r²SCAN relaxation, 127 runs (171 atoms): 131 to 678 s each on 16 vCPUs (AMD EPYC, Intel Xeon).", "HSE06 single point, 4 runs (171 atoms): 549 to 724 s each on 16 vCPUs (AMD EPYC)."]}